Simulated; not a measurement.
{"material": "amorphous SiO₂/largely crystalline HfO₂ with an oxide layer of 75% Al and 25% Sn", "family": "dipole layers between amorphous silica and largely crystalline hafnia", "design": {"dopant": "Sn", "codopant": "Al", "share": 75}, "added_cations_1e14_per_cm2": {"Al": 5.44, "Sn": 1.81}, "method": "Learned potentials made this structure. NEP89 quenched the two films, and PET-MAD relaxed them, and then, with every mass set to 25 u, melted the middle of the stack at 5000 K, held it at 3200 K for 4.5 ps, cooled it to 1400 K in 9 ps and then to 100 K, and relaxed it. r²SCAN at 500 eV (PAW, Γ point, dipole correction) then relaxed it for up to 12 steps, towards 0.12 eV/Å. Atoms tagged 0 stayed where the potentials put them, and those tagged 2 moved as one body. The undoped stacks' and crystalline oxides' values were calculated beforehand in the DFT code, with the same PAW files. A threshold shift is the vacuum step of a blank, which is the same stack with a layer of HfO₂, less this stack's.", "check_against_measurements": "This method missed its check: for six elements, differences between mean shifts were 0.32 V off, where 0.25 was allowed and predicting no change gives 0.44. That supports a large change's direction, and not its size. The other quantities are unchecked. Measured with Al alone, in other stacks: +40 mV for each 10¹⁴/cm² (Suarez-Segovia et al., IEEE Electron Device Letters), and +0.12 V for 0.56 nm of its oxide (Zheng et al., IEEE Transactions on Electron Devices, 2022). No measured shift was compared for Sn.", "limits": "There is no silicon channel, gate metal or fixed charge, and the layer was put at the interface by hand. The potentials have no explicit long-range electrostatics. PET-MAD's energies favour large dipoles more than r²SCAN's do, so it probably exaggerates differences between layers. The slab's free faces can set its gap. The melt's height is fixed by an assumed volume for each oxide, which the added thickness mostly repeats.", "note": "This is one small glass. Its step scatters from glass to glass by 0.6 to 1.2 V, depending on the layer, so only the mean of many is a prediction. A state's shares are as the DFT code divides it among the atoms, and another division would give other shares.", "zero_of_the_shifts": "The blank only adds HfO₂ to HfO₂, which should shift nothing, yet its vacuum step lies 0.26 ± 0.05 V from that of the stack with no layer, for an unknown cause. So the zero of these shifts is unsure by about that much, and those from the blank were mostly more negative than the measured ones. This layer's mean shift is negative from the blank and positive from the stack with no layer, so the calculation doesn't show which way it moves a threshold.", "threshold_shift_of_all_cells_V": {"mean": -0.05, "standard_error": 0.076, "cells": 117, "mean_from_the_stack_with_no_layer": 0.253}, "r2SCAN": {"vacuum_step_hafnia_less_silica_eV": -1.528, "slab_gap_eV": 1.287, "highest_filled_state_shares": {"O": 0.94, "Si": 0.06, "Hf": 0.0, "Al": 0.0, "Sn": 0.0}, "lowest_empty_state_shares": {"O": 0.52, "Si": 0.01, "Hf": 0.03, "Al": 0.01, "Sn": 0.43}, "threshold_shift_V": -0.133, "largest_force_left_eV_per_angstrom": 1.032, "dopants": {"Al": {"effective_coordination_number": 4.34, "oxygen_bond_angstrom": 1.801, "share_of_its_oxygens_on_Si": 0.16, "share_of_its_oxygens_on_Hf": 0.68}, "Sn": {"effective_coordination_number": 4.69, "oxygen_bond_angstrom": 2.022, "share_of_its_oxygens_on_Si": 0.43, "share_of_its_oxygens_on_Hf": 0.43}}, "Si_O_Si_bridges": 45, "oxygens_on_one_Si": 6, "O_O_bonds": 0}, "structure_from_the_learned_potentials": {"cell_angstrom": [10.5, 10.5, 29.0], "elements": "O O O O O O Si O O O O Si O Si O O O O O O Si Si O O O Si O O Si Si O O Si O O O Si Si O O O Si O Si O Si O O O O O Si Si Si O O Si Si O Si O Si O Si O O O Si O O O Si O Hf Hf O O Hf O Hf Hf O O Hf O O Hf O O O O O Hf Hf Hf O O O O O O Hf O Hf O O O Hf O Hf O Hf Hf Hf O O Hf O O O O O O Hf O O O O O O O O Hf O O O Hf Hf O O Hf Hf O O O O Al Sn Al Al O O O Al Sn Al O O O O Al O O O O", "tags": "011100101001001010101011100101000010110010110100011001110010010011011101122211221122222221111111222122221222111221111121211112221121122121222111111111111111111111111", "positions_angstrom": [[5.513, 0.102, 5.672], [9.996, 0.215, 9.776], [10.478, 6.079, 12.398], [6.3, 7.561, 10.681], [1.048, 9.253, 6.436], [4.401, 6.578, 8.56], [4.31, 3.676, 9.812], [0.268, 1.223, 5.631], [6.75, 2.118, 12.189], [9.171, 1.807, 7.617], [7.974, 6.078, 5.503], [5.253, 2.545, 12.497], [6.774, 4.021, 6.481], [9.333, 6.546, 8.245], [8.122, 10.471, 11.714], [2.059, 8.61, 8.75], [9.834, 8.535, 11.378], [5.366, 3.629, 8.563], [9.493, 6.492, 9.852], [2.837, 3.448, 9.123], [5.14, 7.689, 9.528], [8.251, 4.642, 6.282], [4.33, 5.048, 10.748], [7.324, 7.807, 13.206], [5.092, 4.138, 13.115], [6.03, 10.327, 8.686], [4.247, 4.987, 6.518], [6.267, 0.425, 10.135], [10.263, 1.562, 8.77], [2.358, 8.385, 10.282], [8.074, 7.434, 7.69], [4.642, 2.486, 6.264], [9.298, 1.867, 5.997], [9.106, 3.44, 5.56], [0.069, 0.39, 12.313], [2.879, 0.58, 6.171], [7.442, 1.258, 10.957], [1.161, 4.957, 12.65], [4.71, 0.629, 8.146], [7.489, 8.835, 5.576], [2.439, 0.611, 13.213], [4.408, 0.924, 6.556], [1.461, 7.125, 10.701], [1.607, 0.523, 11.872], [7.22, 0.104, 7.633], [4.205, 5.419, 12.327], [5.75, 8.758, 8.449], [9.016, 5.047, 7.671], [2.831, 7.26, 6.615], [1.895, 1.726, 10.869], [2.038, 9.66, 11.152], [1.318, 0.357, 6.552], [1.547, 7.996, 7.342], [1.59, 3.114, 10.127], [2.691, 5.597, 12.878], [1.371, 4.23, 11.237], [7.268, 7.373, 6.257], [4.265, 6.544, 6.938], [5.358, 9.406, 12.543], [5.257, 3.793, 6.95], [1.049, 0.831, 8.088], [6.031, 7.938, 12.278], [5.643, 7.14, 6.296], [7.098, 10.354, 6.021], [4.511, 2.594, 11.044], [3.923, 8.146, 10.486], [0.276, 7.023, 7.625], [9.606, 10.134, 11.241], [5.055, 6.689, 12.745], [0.274, 3.006, 9.254], [8.124, 0.929, 5.359], [10.382, 7.055, 11.091], [5.681, 9.905, 19.994], [0.466, 1.866, 23.21], [0.467, 7.121, 23.208], [5.719, 3.019, 23.632], [3.313, 0.328, 15.592], [5.748, 3.334, 18.255], [9.22, 8.27, 23.633], [9.217, 9.706, 22.104], [0.557, 0.697, 19.451], [6.178, 8.1, 15.965], [2.212, 8.268, 23.634], [7.466, 7.122, 23.213], [7.466, 0.616, 21.624], [3.966, 0.616, 21.622], [2.217, 4.455, 22.112], [5.717, 8.27, 23.641], [9.217, 5.828, 23.582], [5.88, 7.125, 19.031], [5.616, 1.945, 19.773], [2.254, 9.918, 19.995], [2.94, 6.924, 15.545], [0.303, 6.14, 19.488], [5.704, 8.699, 17.774], [9.137, 7.161, 20.068], [7.47, 3.343, 21.817], [3.967, 5.868, 21.626], [0.47, 5.859, 21.629], [0.698, 4.48, 18.213], [0.468, 3.333, 21.819], [3.966, 7.119, 23.213], [5.714, 0.578, 23.578], [2.216, 9.704, 22.103], [1.311, 8.424, 15.939], [0.466, 8.583, 21.81], [2.219, 5.826, 23.583], [5.718, 4.459, 22.107], [5.754, 4.712, 19.932], [4.001, 0.75, 19.448], [0.482, 7.598, 18.105], [5.716, 9.707, 22.109], [9.22, 4.457, 22.111], [7.358, 0.598, 19.452], [4.068, 5.398, 15.212], [9.107, 4.511, 19.989], [3.764, 2.259, 15.838], [7.205, 4.744, 17.68], [2.215, 3.015, 23.64], [7.203, 9.918, 17.888], [3.967, 3.342, 21.822], [2.03, 3.124, 16.336], [2.309, 7.175, 19.742], [3.958, 5.949, 19.439], [4.363, 1.822, 17.646], [9.216, 0.576, 23.577], [3.968, 8.59, 21.824], [0.466, 0.609, 21.625], [7.608, 2.312, 18.348], [2.29, 2.0, 19.347], [7.466, 5.869, 21.629], [0.83, 4.014, 13.882], [7.639, 6.064, 19.471], [9.217, 3.018, 23.637], [5.715, 5.828, 23.581], [9.224, 10.358, 19.959], [7.467, 1.872, 23.206], [9.218, 3.628, 18.128], [7.466, 8.59, 21.822], [2.215, 0.574, 23.575], [3.966, 1.868, 23.208], [2.228, 8.624, 18.312], [1.087, 10.261, 17.766], [9.174, 5.938, 17.88], [8.404, 2.136, 10.091], [8.94, 7.109, 15.651], [5.587, 4.68, 14.929], [1.03, 10.497, 15.662], [8.321, 5.452, 16.324], [0.026, 7.227, 16.446], [10.226, 2.009, 18.337], [5.542, 3.282, 15.967], [1.113, 5.93, 15.804], [2.217, 3.616, 18.565], [4.017, 10.098, 13.804], [0.73, 4.19, 15.63], [3.847, 4.386, 18.146], [3.573, 7.235, 17.455], [2.318, 4.688, 20.058], [7.053, 5.593, 15.046], [7.344, 7.397, 14.871], [9.473, 4.061, 16.09], [4.681, 1.687, 13.759], [3.444, 8.308, 14.309], [3.989, 9.737, 18.037]]}, "structure_after_r2SCAN": {"cell_angstrom": [10.5, 10.5, 29.0], "elements": "O O O O O O Si O O O O Si O Si O O O O O O Si Si O O O Si O O Si Si O O Si O O O Si Si O O O Si O Si O Si O O O O O Si Si Si O O Si Si O Si O Si O Si O O O Si O O O Si O Hf Hf O O Hf O Hf Hf O O Hf O O Hf O O O O O Hf Hf Hf O O O O O O Hf O Hf O O O Hf O Hf O Hf Hf Hf O O Hf O O O O O O Hf O O O O O O O O Hf O O O Hf Hf O O Hf Hf O O O O Al Sn Al Al O O O Al Sn Al O O O O Al O O O O", "tags": "011100101001001010101011100101000010110010110100011001110010010011011101122211221122222221111111222122221222111221111121211112221121122121222111111111111111111111111", "positions_angstrom": [[5.513, 0.102, 5.672], [10.198, 0.14, 9.838], [10.56, 6.023, 12.414], [6.332, 7.396, 10.582], [1.048, 9.253, 6.436], [4.401, 6.578, 8.56], [4.306, 3.713, 9.759], [0.268, 1.223, 5.631], [6.944, 2.224, 12.015], [9.171, 1.807, 7.617], [7.974, 6.078, 5.503], [5.44, 2.601, 12.289], [6.774, 4.021, 6.481], [9.333, 6.546, 8.245], [8.192, 10.465, 11.665], [2.059, 8.61, 8.75], [9.887, 8.497, 11.481], [5.366, 3.629, 8.563], [9.54, 6.502, 9.863], [2.837, 3.448, 9.123], [5.146, 7.675, 9.49], [8.251, 4.642, 6.282], [4.337, 5.082, 10.713], [7.559, 7.683, 12.958], [5.266, 4.159, 12.956], [6.03, 10.327, 8.686], [4.247, 4.987, 6.518], [6.341, 0.467, 10.107], [10.263, 1.562, 8.77], [2.401, 8.429, 10.278], [8.074, 7.434, 7.69], [4.642, 2.486, 6.264], [9.298, 1.867, 5.997], [9.106, 3.44, 5.56], [0.121, 0.318, 12.413], [2.879, 0.58, 6.171], [7.606, 1.252, 10.826], [1.294, 4.969, 12.648], [4.71, 0.629, 8.146], [7.489, 8.835, 5.576], [2.459, 0.416, 13.381], [4.408, 0.924, 6.556], [1.517, 7.189, 10.776], [1.636, 0.508, 11.949], [7.22, 0.104, 7.633], [4.305, 5.446, 12.273], [5.75, 8.758, 8.449], [9.016, 5.047, 7.671], [2.831, 7.26, 6.615], [1.98, 1.823, 11.135], [2.217, 9.74, 11.177], [1.318, 0.357, 6.552], [1.547, 7.996, 7.342], [1.651, 3.106, 10.194], [2.821, 5.705, 12.95], [1.573, 4.332, 11.213], [7.268, 7.373, 6.257], [4.265, 6.544, 6.938], [5.601, 9.34, 12.381], [5.257, 3.793, 6.95], [1.049, 0.831, 8.088], [6.205, 7.831, 12.151], [5.643, 7.14, 6.296], [7.098, 10.354, 6.021], [4.595, 2.605, 10.933], [3.97, 8.15, 10.489], [0.276, 7.023, 7.625], [9.69, 10.091, 11.261], [5.129, 6.725, 12.793], [0.341, 2.958, 9.348], [8.124, 0.929, 5.359], [10.43, 7.035, 11.116], [6.104, 9.781, 19.653], [0.884, 1.76, 22.902], [0.884, 7.015, 22.901], [6.136, 2.913, 23.324], [3.831, 0.42, 15.446], [6.209, 3.215, 18.049], [9.638, 8.165, 23.325], [9.635, 9.6, 21.797], [0.974, 0.557, 19.116], [6.518, 8.098, 15.709], [2.629, 8.163, 23.327], [7.884, 7.016, 22.906], [7.883, 0.511, 21.316], [4.383, 0.511, 21.314], [2.634, 4.349, 21.804], [6.134, 8.164, 23.333], [9.634, 5.722, 23.274], [6.271, 7.019, 18.676], [6.06, 1.84, 19.536], [2.647, 9.83, 19.686], [3.14, 6.71, 15.229], [0.71, 6.048, 19.219], [6.124, 8.668, 17.542], [9.534, 7.121, 19.761], [7.887, 3.237, 21.509], [4.384, 5.762, 21.319], [0.887, 5.754, 21.321], [1.067, 4.416, 17.862], [0.886, 3.228, 21.512], [4.383, 7.013, 22.905], [6.131, 0.473, 23.271], [2.633, 9.598, 21.796], [1.143, 8.187, 15.242], [0.884, 8.478, 21.502], [2.637, 5.72, 23.275], [6.136, 4.353, 21.8], [6.134, 4.622, 19.642], [4.441, 0.669, 19.187], [0.934, 7.62, 17.831], [6.134, 9.601, 21.801], [9.638, 4.351, 21.803], [7.789, 0.472, 19.171], [4.29, 5.148, 15.142], [9.56, 4.511, 19.673], [4.175, 2.397, 15.719], [7.629, 4.667, 17.488], [2.632, 2.91, 23.332], [7.675, 9.813, 17.587], [4.384, 3.236, 21.515], [2.34, 2.983, 16.232], [2.751, 7.045, 19.553], [4.369, 5.748, 19.159], [4.823, 1.738, 17.412], [9.633, 0.47, 23.269], [4.385, 8.484, 21.516], [0.883, 0.504, 21.317], [8.039, 2.189, 18.076], [2.694, 1.874, 19.06], [7.883, 5.763, 21.321], [1.132, 3.917, 13.827], [8.031, 6.014, 19.209], [9.634, 2.912, 23.329], [6.132, 5.722, 23.274], [9.672, 10.232, 19.625], [7.884, 1.767, 22.898], [9.596, 3.517, 17.872], [7.883, 8.485, 21.514], [2.633, 0.468, 23.268], [4.383, 1.763, 22.9], [2.726, 8.461, 18.178], [1.656, 10.183, 17.262], [9.596, 5.98, 17.524], [8.658, 2.028, 9.996], [9.179, 6.974, 15.37], [5.867, 4.617, 14.718], [2.071, 9.886, 15.338], [8.605, 5.32, 16.062], [0.178, 7.062, 16.304], [10.671, 1.925, 18.072], [6.024, 3.201, 15.707], [1.402, 5.81, 15.696], [2.563, 3.478, 18.242], [4.405, 10.159, 13.609], [1.028, 4.072, 15.586], [4.257, 4.207, 17.828], [3.806, 7.079, 17.099], [2.696, 4.57, 19.714], [7.297, 5.534, 14.831], [7.624, 7.31, 14.624], [9.751, 3.939, 15.858], [4.825, 1.691, 13.506], [3.456, 8.599, 14.475], [4.38, 9.619, 17.752]]}, "run_times": ["melt and quench of 2 cells with the learned potential PET-MAD, 64 runs (165 atoms): 2,051 to 6,573 s each on 4 vCPUs (AMD EPYC, Intel Xeon).", "r²SCAN relaxation, 127 runs (165 atoms): 98 to 1,062 s each on 16 vCPUs (AMD EPYC, Intel Xeon).", "HSE06 single point, 3 runs (165 atoms): 389 to 684 s each on 16 vCPUs (AMD EPYC)."]}